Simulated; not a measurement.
{"formula": "CsZn2HP2O8", "space_group": "Cmce", "property": "Seebeck coefficient against doping and temperature", "of": {"carriers": "holes"}, "method": {"name": "Boltzmann equation at a constant relaxation time, on HSE06's bands with spin–orbit coupling, as our own script fitted them to its levels and r²SCAN's", "program": "The DFT code and BoltzTraP2 26.3.1", "known_error": "In our only tests with gaps over 1 eV in r²SCAN, on three oxides and TiCoSb, whose gaps reach 2.2 eV, it fell short of all 14 measured coefficients, typically by a third."}, "notes": ["BoltzTraP2 interpolated the bands from 87 k-points that symmetry leaves distinct, and misses further points near the edges by about 3 meV.", "Each mass is that of one parabolic band with as many holes and the same conductivity or Seebeck coefficient.", "The values without an axis are for grains of all orientations side by side.", "While one sign of carrier conducts, the coefficient depends on how the relaxation time changes with energy, and not on its length. The second set of values has scattering in proportion to the density of states, which in doped crystals missed measurements by more, nearly always falling short, and sometimes had the wrong sign.", "Doping only moves the Fermi level in the static crystal's bands, which is crude at 10²¹ per cm³. Phonon drag and polarons are left out, and whether the crystal can be so doped or so heated isn't calculated.", "The remaining notes are on the crystal's structure and ground state.", "The gap in r²SCAN is typically 20 to 30% too narrow, by our tests."], "caution": "Some of these results are doubtful; see the notes after them.", "structure": {"cell": {"a": 6.572, "b": 15.94, "c": 7.806}, "sites": [["Cs", "4a", 0, 0, 0], ["Zn", "8e", 0.25, 0.2325, 0.25], ["H", "4b", 0.5, 0, 0], ["P", "8f", 0, 0.1426, 0.5416], ["O", "8f", 0, 0.0522, 0.611], ["O", "8f", 0, 0.203, 0.7016], ["O", "16g", 0.1946, 0.1585, 0.4397]], "relaxed_in": "r²SCAN", "starting_structure": "a calculated one from the Materials Project"}, "values": {"net_doping_per_cm3": [1e+18, 1e+19, 1e+20, 1e+21], "seebeck_coefficient_microvolt_per_K": {"300 K": [746, 548, 352, 169], "600 K": [808, 610, 412, 213], "900 K": [833, 635, 436, 237]}, "seebeck_coefficient_with_scattering_by_density_of_states_microvolt_per_K": {"300 K": [664, 467, 274, 122], "600 K": [775, 576, 379, 190], "900 K": [816, 617, 419, 223]}, "seebeck_coefficient_by_axis_microvolt_per_K": {"a": {"300 K": [740, 541, 345, 158], "600 K": [800, 601, 403, 204], "900 K": [824, 626, 427, 227]}, "b": {"300 K": [770, 572, 376, 194], "600 K": [828, 630, 431, 232], "900 K": [847, 649, 450, 250]}, "c": {"300 K": [740, 542, 346, 164], "600 K": [803, 605, 407, 208], "900 K": [832, 634, 436, 236]}}, "conductivity_over_relaxation_time_1e18_per_ohm_m_s": {"300 K": [0.0037, 0.037, 0.36, 3.2], "600 K": [0.0026, 0.026, 0.26, 2.4], "900 K": [0.002, 0.02, 0.2, 1.9]}, "conductivity_over_relaxation_time_by_axis_1e18_per_ohm_m_s": {"a": {"300 K": [0.0051, 0.05, 0.5, 4.2], "600 K": [0.0033, 0.033, 0.33, 3.0], "900 K": [0.0024, 0.024, 0.24, 2.3]}, "b": {"300 K": [0.0024, 0.024, 0.24, 2.3], "600 K": [0.002, 0.02, 0.2, 2.0], "900 K": [0.0017, 0.017, 0.17, 1.6]}, "c": {"300 K": [0.0035, 0.035, 0.35, 3.0], "600 K": [0.0024, 0.024, 0.24, 2.2], "900 K": [0.0018, 0.018, 0.18, 1.7]}}, "fermi_level_below_the_valence_band_top_eV": {"300 K": [-0.16, -0.1, -0.04, 0.03], "600 K": [-0.38, -0.26, -0.14, -0.02], "900 K": [-0.62, -0.44, -0.26, -0.07]}, "conductivity_mass_in_electron_masses": {"300 K": [7.7, 7.7, 7.8, 8.9], "600 K": [11, 11, 11, 12], "900 K": [14, 14, 14, 15]}, "seebeck_mass_in_electron_masses": {"300 K": [7.1, 7.1, 7.2, 7.3], "600 K": [5.7, 5.7, 5.7, 5.4], "900 K": [4.6, 4.6, 4.6, 4.4]}, "highest_power_factor_over_relaxation_time_1e10_W_per_m_K2_s": {"300 K": 9.0, "600 K": 11, "900 K": 10}, "doping_at_that_power_factor_per_cm3": {"300 K": 1e+21, "600 K": 1e+21, "900 K": 1e+21}, "seebeck_coefficient_at_that_power_factor_microvolt_per_K": {"300 K": 172, "600 K": 213, "900 K": 237}, "gap_of_these_bands_eV": 6.03}, "ground_state": {"method": "r²SCAN", "program": "dft", "energy_above_hull_meV_per_atom": 0, "magnetic_order": "none"}, "notes_on_the_results": {"notes": ["The holes are so heavy that they may hop rather than move in bands, which the calculation assumes.", "The bands are r²SCAN's, corrected by a fit to HSE06's own levels at 38 k-points. Near the edges the fit misses a point that is left out of it by about 5 meV, on average.", "The bands have a gap of 6.03 eV, against a gap of 4.71 eV in r²SCAN with spin–orbit coupling.", "Within 0.3 eV of their top, the valence bands have maxima at Γ (one valley), at a point near k = (0.37, 1, 0) (2 valleys, 0.04 eV lower), at the zone-boundary point k = (0, 1, 0.5) (one valley, 0.06 eV lower), at a point near k = (0.38, 0.02, 0) (2 valleys, 0.12 eV lower) and further off at other points. Here k is in the reciprocal axes of the conventional cell. Valleys with a barrier of under 15 meV between them count as one.", "The highest power factor is sought among the dopings of 10¹⁷ to 10²¹ per cm³ that give the coefficient the carriers' own sign, and leave the Fermi level within 0.5 eV of the gap. At 600 and 900 K it is still rising at one of those limits."]}, "run_times": {"this_property": ["r²SCAN+SOC single point with band energies, 5 runs (28 atoms, 24 k-points): from 14 s (bands at 4 k-points) to 73 s (bands at 62 k-points) on 16 vCPUs, summing to 2.8 min.", "Gaussian-process model of a hybrid's correction to the bands, 3 runs: 2 s each on 4 vCPUs (AMD EPYC), summing to 6 s.", "HSE06+SOC single point with band energies, 5 runs (28 atoms, 3×3×3 k-mesh, bands at 6 k-points, light settings): 3.0 to 3.6 min each on 16 vCPUs, summing to 16 min.", "BoltzTraP2, band interpolation and Boltzmann transport (28 atoms, 17 bands, 87 irreducible k-points): 5 s on 4 vCPUs (AMD EPYC).", "BoltzTraP2, band interpolation and search for valleys (28 atoms, 17 bands, 87 irreducible k-points): 2 s on 4 vCPUs (AMD EPYC).", "Together these used 5.1 vCPU-hours."]}}